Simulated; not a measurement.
{"conductor": "Mo (bcc)", "grain_boundary": "asymmetric 52.2° boundary (3 -4 0)/(2 -11 10) (Σ75)", "guest": "H", "series": ["One H atom in each repeat of the asymmetric 52.2° boundary (3 -4 0)/(2 -11 10) (Σ75) of Mo (bcc)"], "method_of_the_energies": "Plane-wave PAW DFT in our DFT code, at 0 K, without vibrations or spin–orbit coupling. The periodic cell has 296 atoms, and two boundaries about 16 Å apart, which an inversion makes alike. r²SCAN relaxed its atoms (to 0.015 eV/Å, on a coarser mesh, and without the program's test for saddles) and its third vector. The energies are single points on a mesh of 14 k-points in the whole zone, in a single layer along the normal, with a Gaussian smearing of 0.15 eV extrapolated to none, and with the search for lower electronic states on. Those in PBEsol and RPBE are on r²SCAN's structures, scaled evenly to each method's own bulk volume. The plane waves fade out smoothly around 540 eV in r²SCAN, 510 eV in PBEsol and 510 eV in RPBE. The segregation energy is the cost of moving the guest to the boundary from the perfect crystal, so a negative one favours the boundary. In the perfect crystal the guest has the lowest of 2 forms that r²SCAN relaxed, in holes that a learned potential proposed or in an atom's place. That cell is fixed, and has 144 sites and 64 k-points. Any of the host's atoms that are gained or lost count at the bulk's energy. The clean boundary has the same cutoffs and k-points.", "method_of_the_resistance": "Landauer transmission at zero bias between two semi-infinite perfect crystals, from plane-wave PAW DFT in our DFT code, in r²SCAN, PBEsol and LAK (the meta-GGA of Lebeda, Aschebrock and Kümmel), all on one structure. The junction's potential comes from a slab of 437 atoms, with about 15 Å or more of each crystal, k-points that span 38 Å or more, a Gaussian smearing of 0.1 eV and no search for lower electronic states. Each crystal's potential comes from a bulk run of its own. The plane waves fade out smoothly around 540 eV in r²SCAN, 510 eV in PBEsol and 570 eV in LAK. The conductance per area, G, is averaged over the electrons' energies at 300 K, with the atoms at rest, and is summed over 32 inequivalent k-points in r²SCAN, on a fixed mesh of 10×6. With G₁ and G₂ the perfect crystals' ballistic conductances, the specific resistance is 1/G − (1/G₁ + 1/G₂)/2, a formula that takes the arriving electrons' directions to be randomised. 1 fΩ m² is 10⁻¹⁵ Ω m². The junction is one boundary of the periodic cell, cut midway to the next on each side, and not relaxed again. The program's second, refined self-consistent run was left out.", "structure_found_by": "The clean boundary is the lowest that r²SCAN relaxed after a search on learned potentials. The learned potential PET-MAD relaxed one H atom in each of 250 of the boundary's holes, which gave 210 unlike sites that lie within 4 Å of its plane and beside a disturbed atom. This series takes that potential's three lowest, and others spread evenly over its ranks. This one was number 190 from the lowest, and r²SCAN relaxed it, with no annealing. The guests repeat with the cell.", "tests": "For three lone O and C atoms at such boundaries in Ru and Cu, finer meshes at the boundary changed the segregation energy by at most 0.025 eV (2.5%). A finer sum over k-points, with 15 Å of each crystal in place of 11, changed the added resistance by at most 3% of itself. Thicker grains weren't tested with a guest. Without one, grains about 1.7 times as thick changed the resistance by 7% in MoSi2, by 4% in Cu and by under 2% in seven other conductors. On 15 ordered grain boundaries in 11 conductors, 25 Å of each crystal in the slab changed the resistance by at most 0.5%. As a second code, SIESTA with TBtrans repeated 21 of our smaller general boundaries and faults in PBEsol, on the same structures and by the same formula. Of those, 9 had guests, and all were drawn at random. Our DFT code's whole resistance differed from SIESTA's by a median 0.9%, and by at most 19%.", "lab_check": "We found no usable measurement of what a known amount of an impurity adds to a boundary's resistance. On elemental metals' clean boundaries this method missed its lab check, as in earlier studies, since real polycrystals resisted up to several times as much. These energies haven't been compared with measurements.", "geometry": {"chosen": "At random, from the boundaries with unlike planes on the two sides that fit a small periodic cell, are turned by over 15° and lie over 10° from a symmetric one, leaving out those near Σ3 to Σ11. It stands for a general boundary, but isn't a draw from a real film's.", "lower grain": {"plane": "(3 -4 0)", "along_x": "[0 0 -1]"}, "upper grain": {"plane": "(2 -11 10)", "along_x": "[-1 -2 -2]"}, "disorientation_deg": 52.2, "that_smallest_equivalent_rotation's_axis_from_the_boundary's_normal_deg": 90, "sigma": 75, "largest_strain_of_either_grain_in_the_plane_percent": 0.0, "r²SCAN_lattice_constants_A": [3.151, 3.151, 3.151]}, "guests_per_nm2": 0.67, "segregation_energy_eV": {"r²SCAN": -0.07, "PBEsol": -0.08, "RPBE": -0.07}, "resistance": {"r²SCAN": {"specific_resistance_fOhm_m2": 0.948, "conductance_per_fOhm_m2": 0.5565, "perfect_crystal's_ballistic_conductance_per_fOhm_m2": {"lower grain": 1.19, "upper grain": 1.17}, "percent_of_channels_reflected": {"lower grain": 53.1, "upper grain": 52.4}, "percent_that_must_reflect_for_want_of_a_channel_at_the_same_wavevector_of_this_cell": {"lower grain": 6.0, "upper grain": 4.0}, "change_in_the_resistance_on_every_other_k_point_percent": -0.2}, "PBEsol": {"specific_resistance_fOhm_m2": 0.909, "conductance_per_fOhm_m2": 0.5777, "perfect_crystal's_ballistic_conductance_per_fOhm_m2": {"lower grain": 1.22, "upper grain": 1.21}, "percent_of_channels_reflected": {"lower grain": 52.8, "upper grain": 52.1}, "percent_that_must_reflect_for_want_of_a_channel_at_the_same_wavevector_of_this_cell": {"lower grain": 5.0, "upper grain": 4.0}, "change_in_the_resistance_on_every_other_k_point_percent": 0.1}, "LAK": {"specific_resistance_fOhm_m2": 1.0, "conductance_per_fOhm_m2": 0.5311, "perfect_crystal's_ballistic_conductance_per_fOhm_m2": {"lower grain": 1.15, "upper grain": 1.13}, "percent_of_channels_reflected": {"lower grain": 53.6, "upper grain": 52.9}, "percent_that_must_reflect_for_want_of_a_channel_at_the_same_wavevector_of_this_cell": {"lower grain": 6.0, "upper grain": 4.0}, "change_in_the_resistance_on_every_other_k_point_percent": -0.2}}, "its_range_across_methods_as_percent_of_their_mean": 9.9, "resistivity_that_one_such_boundary_across_a_line_every_10_nm_would_add_uOhm_cm": {"r²SCAN": 9.48, "PBEsol": 9.09, "LAK": 10.0}, "the_clean_boundary": {"r²SCAN_energy_J_m2": 2.03, "specific_resistance_fOhm_m2": {"r²SCAN": 0.945, "PBEsol": 0.906, "LAK": 0.999}}, "added_resistance": {"fOhm_m2": {"r²SCAN": 0.003, "PBEsol": 0.002, "LAK": 0.004}, "as_percent_of_the_clean": {"r²SCAN": 0.3, "PBEsol": 0.3, "LAK": 0.4}, "agreement": "It's within our margin of 1.5% in every method.", "fOhm_m2_on_every_other_k_point": {"r²SCAN": 0.005, "PBEsol": 0.004, "LAK": 0.005}}, "the_boundary": {"about": "In r²SCAN, against the perfect crystal with as many atoms. An atom is disturbed if its dozen or so nearest neighbours lie, as a root mean square, over 0.27 Å from their places on either side. Those counts, the distances and the holes are of the host's atoms alone. A guest's neighbours reach to 1.25 times its shortest bond to another element, allowing for the atoms' sizes.", "guests": [{"height_over_the_boundary's_plane_A": -2.1, "neighbours_A": [["Mo", 1.83], ["Mo", 1.84], ["Mo", 1.84], ["Mo", 1.86]], "Voronoi_volume_A3": 8.8, "Bader_charge_e": -0.55}], "the_guest_in_the_bulk": {"sort": "an added atom", "neighbours_A": [["Mo", 1.83], ["Mo", 1.83], ["Mo", 1.83], ["Mo", 1.84]], "Voronoi_volume_A3": 8.8, "Bader_charge_e": -0.56}, "farthest_that_a_host_atom_moved_A": 0.15, "with_the_guests": {"repeat's_area_A2": 148.9, "excess_volume_A3_per_A2": 0.24, "disturbed_atoms_per_nm2": 31.6, "thickness_of_their_layer_A": 5.2, "change_in_pairs_within_3.8_A_per_nm2": {"Mo–Mo": -7.4}, "shortest_distances_A": {"Mo–Mo": {"here": 2.39, "in_the_bulk": 2.73}}, "roomiest_hole's_distance_to_its_atoms_A": {"here": 2.24, "in_the_bulk": 1.76}}, "clean": {"repeat's_area_A2": 148.9, "excess_volume_A3_per_A2": 0.23, "disturbed_atoms_per_nm2": 31.6, "thickness_of_their_layer_A": 5.2, "change_in_pairs_within_3.8_A_per_nm2": {"Mo–Mo": -7.4}, "shortest_distances_A": {"Mo–Mo": {"here": 2.39, "in_the_bulk": 2.73}}, "roomiest_hole's_distance_to_its_atoms_A": {"here": 2.23, "in_the_bulk": 1.76}}}, "structure": {"repeat_in_the_plane_A": [[9.4523, 0.0, 0.0], [-3.1508, 15.7539, 0.0]], "lower_crystal": {"fills_the_heights_below_A": -0.158, "vectors_A": [[-3.1508, 0.0, 0.0], [0.0, -15.7539, 0.0], [1.5754, -2.2055, 0.3151]], "atoms_A": [["Mo", 4.726, 7.877, 0.0]]}, "atoms_between_A": [["Mo", 4.727, 7.878, -0.005], ["Mo", -1.575, 7.877, 0.0], ["Mo", 1.574, 7.876, 0.005], ["Mo", 3.178, 5.674, 0.3], ["Mo", 6.327, 5.67, 0.301], ["Mo", 0.028, 5.67, 0.307], ["Mo", 1.613, 3.465, 0.604], ["Mo", 4.762, 3.464, 0.609], ["Mo", 7.913, 3.463, 0.615], ["Mo", 3.171, 1.251, 0.929], ["Mo", 0.013, 1.252, 0.931], ["Mo", 6.311, 1.252, 0.931], ["Mo", -1.593, 14.808, 1.27], ["Mo", 4.701, 14.809, 1.277], ["Mo", 1.555, 14.808, 1.288], ["Mo", 6.256, 12.62, 1.592], ["Mo", -0.042, 12.623, 1.596], ["Mo", 3.102, 12.617, 1.604], ["Mo", -1.619, 10.405, 1.891], ["Mo", 4.687, 10.403, 1.896], ["Mo", 1.534, 10.401, 1.901], ["Mo", 0.005, 8.178, 2.204], ["Mo", 6.289, 8.178, 2.205], ["Mo", 3.154, 8.172, 2.212], ["Mo", 7.919, 5.98, 2.523], ["Mo", 4.765, 5.991, 2.528], ["Mo", 1.618, 5.975, 2.532], ["Mo", 3.212, 3.806, 2.792], ["Mo", 6.362, 3.804, 2.801], ["Mo", 0.057, 3.797, 2.804], ["Mo", 1.616, 1.568, 3.085], ["Mo", 4.768, 1.566, 3.114], ["Mo", 7.904, 1.557, 3.115], ["Mo", 6.256, 15.112, 3.495], ["Mo", -0.04, 15.111, 3.526], ["Mo", 3.094, 15.116, 3.53], ["Mo", -1.655, 12.947, 3.805], ["Mo", 4.651, 12.967, 3.813], ["Mo", 1.482, 12.986, 3.846], ["Mo", 3.076, 10.674, 4.036], ["Mo", -0.081, 10.75, 4.06], ["Mo", 6.218, 10.748, 4.072], ["Mo", -1.607, 8.472, 4.34], ["Mo", 1.608, 8.45, 4.406], ["Mo", 4.709, 8.488, 4.431], ["Mo", 6.393, 6.253, 4.78], ["Mo", 3.238, 6.276, 4.782], ["Mo", 0.088, 6.241, 4.805], ["Mo", 4.863, 4.13, 5.007], ["Mo", 1.715, 4.099, 5.027], ["Mo", 8.016, 4.11, 5.028], ["Mo", 0.135, 1.889, 5.165], ["Mo", 3.272, 1.907, 5.171], ["Mo", 6.408, 1.91, 5.205], ["H", 2.975, 11.627, 5.603], ["Mo", -1.734, 15.419, 5.731], ["Mo", 4.519, 15.397, 5.838], ["Mo", 1.359, 15.445, 6.044], ["Mo", 6.108, 13.338, 6.116], ["Mo", -0.243, 13.261, 6.145], ["Mo", 2.896, 13.361, 6.189], ["Mo", -1.777, 11.063, 6.217], ["Mo", 1.345, 10.998, 6.232], ["Mo", 4.622, 11.115, 6.248], ["Mo", -0.1, 8.768, 6.322], ["Mo", 6.274, 8.74, 6.458], ["Mo", 3.188, 8.722, 6.658], ["Mo", 4.958, 6.559, 7.128], ["Mo", -1.323, 6.574, 7.209], ["Mo", 3.469, 4.302, 7.222], ["Mo", 8.222, 1.905, 7.225], ["Mo", 1.813, 6.392, 7.231], ["Mo", 0.293, 4.18, 7.256], ["Mo", 1.986, 1.904, 7.27], ["Mo", 6.652, 4.41, 7.295], ["Mo", 5.122, 2.188, 7.338], ["Mo", 1.08, 8.801, 8.399], ["Mo", -1.605, 9.45, 8.439], ["Mo", 5.216, 10.13, 8.467], ["Mo", 2.642, 11.03, 8.474], ["Mo", 6.779, 12.376, 8.511], ["Mo", -0.052, 11.681, 8.518], ["Mo", 4.204, 13.198, 8.53], ["Mo", -1.159, 14.678, 8.592], ["Mo", 1.478, 13.899, 8.614], ["Mo", 5.678, 15.393, 8.735], ["Mo", 6.169, 0.294, 8.923], ["Mo", 3.479, 1.006, 9.207], ["Mo", 0.714, 1.905, 9.398], ["Mo", 7.552, 2.706, 9.455], ["Mo", 2.285, 4.101, 9.54], ["Mo", 4.935, 3.384, 9.57], ["Mo", -0.327, 4.908, 9.662], ["Mo", 3.927, 6.288, 9.705], ["Mo", 6.503, 5.609, 9.71], ["Mo", 1.375, 6.952, 10.103], ["Mo", -1.21, 7.713, 10.204], ["Mo", 5.621, 8.403, 10.251], ["Mo", 3.059, 9.199, 10.413], ["Mo", 0.429, 10.001, 10.596], ["Mo", 7.252, 10.706, 10.647], ["Mo", 4.638, 11.442, 10.69], ["Mo", 2.008, 12.203, 10.764], ["Mo", -0.65, 12.927, 10.815], ["Mo", 6.189, 13.662, 10.872], ["Mo", 3.552, 14.386, 10.974], ["Mo", 0.896, 15.08, 11.098], ["Mo", 1.391, 0.064, 11.234], ["Mo", 8.185, 0.798, 11.342], ["Mo", 5.56, 1.528, 11.461], ["Mo", 2.915, 2.266, 11.593], ["Mo", 0.281, 3.028, 11.709], ["Mo", 7.104, 3.762, 11.799], ["Mo", 4.472, 4.502, 11.868], ["Mo", 1.873, 5.215, 11.994], ["Mo", -0.761, 5.95, 12.127], ["Mo", 6.083, 6.68, 12.203], ["Mo", 3.49, 7.424, 12.329], ["Mo", 0.877, 8.164, 12.481], ["Mo", -1.746, 8.906, 12.578], ["Mo", 5.111, 9.64, 12.675], ["Mo", 2.513, 10.391, 12.782], ["Mo", -0.127, 11.143, 12.885], ["Mo", 6.693, 11.88, 12.965], ["Mo", 4.073, 12.606, 13.049], ["Mo", 1.434, 13.335, 13.147], ["Mo", -1.206, 14.071, 13.242], ["Mo", 5.608, 14.793, 13.342], ["Mo", 2.968, 15.519, 13.45], ["Mo", 3.486, 0.5, 13.563], ["Mo", 0.839, 1.227, 13.67], ["Mo", 7.656, 1.96, 13.777], ["Mo", 5.029, 2.697, 13.885], ["Mo", 2.408, 3.435, 13.989], ["Mo", -0.222, 4.17, 14.097], ["Mo", 6.602, 4.904, 14.205], ["Mo", 3.995, 5.643, 14.304], ["Mo", 1.382, 6.378, 14.426], ["Mo", -1.242, 7.114, 14.537], ["Mo", 5.597, 7.857, 14.643], ["Mo", 2.994, 8.599, 14.754], ["Mo", 0.372, 9.341, 14.865], ["Mo", 7.197, 10.079, 14.972], ["Mo", 4.583, 10.819, 15.073], ["Mo", 1.961, 11.554, 15.176], ["Mo", -0.671, 12.289, 15.277], ["Mo", 6.15, 13.022, 15.377], ["Mo", 3.517, 13.753, 15.475], ["Mo", 0.883, 14.481, 15.578], ["Mo", -1.755, 15.21, 15.684]], "upper_crystal": {"fills_the_heights_above_A": 15.736, "vectors_A": [[-9.4523, 0.0, 0.0], [3.1508, -15.7539, 0.0], [-2.6256, 0.7352, 0.105]], "atoms_A": [["Mo", 1.396, -0.544, 15.684]]}}, "run_times": ["relaxations of the guest in the boundary's holes, on the learned potential PET-MAD (296 atoms): 1,130 s on 32 vCPUs (AMD EPYC).", "r²SCAN relaxation of the boundary with its guest, in our DFT code (296 atoms): 515 s on 32 vCPUs (AMD EPYC).", "r²SCAN single points of the grains' perfect crystals, in our DFT code, 2 runs (1 atoms): 7 to 11 s each on one H200.", "r²SCAN relaxation of the clean boundary, in our DFT code (294 atoms): 13 s on one H200.", "relaxations of the guest in the perfect crystal's holes, on the learned potential PET-MAD (145 atoms): 51 s on 32 vCPUs (Intel Xeon).", "r²SCAN relaxation of the guest in the perfect crystal, in our DFT code, 2 runs (144 to 145 atoms): 21 to 32 s each on one H200.", "r²SCAN single point of the perfect supercell, in our DFT code, 2 runs (144 atoms): 8 to 79 s each on one H200.", "r²SCAN single point of the guest in the perfect crystal, in our DFT code (145 atoms): 84 s on one H200.", "PBEsol relaxation of the bulk, in our DFT code (1 atoms): 7 s on 16 vCPUs (AMD EPYC).", "PBEsol single point of the guest in the perfect crystal, in our DFT code (145 atoms): 65 s on one H200.", "PBEsol single point of the perfect supercell, in our DFT code (144 atoms): 38 s on one H200.", "RPBE relaxation of the bulk, in our DFT code (1 atoms): 9 s on 16 vCPUs (AMD EPYC).", "RPBE single point of the guest in the perfect crystal, in our DFT code (145 atoms): 60 s on one H200.", "RPBE single point of the perfect supercell, in our DFT code (144 atoms): 38 s on one H200.", "r²SCAN single point of the bicrystal with its guests, in our DFT code (296 atoms): 169 s on one H100.", "PBEsol single point of the bicrystal with its guests, in our DFT code (296 atoms): 90 s on one H100.", "PBEsol single points of the grains' perfect crystals, in our DFT code (1 atoms): 12 s on one H200.", "RPBE single point of the bicrystal with its guests, in our DFT code (296 atoms): 104 s on one H100.", "RPBE single points of the grains' perfect crystals, in our DFT code (1 atoms): 12 s on one H200.", "r²SCAN single point of the bicrystal, in our DFT code (294 atoms): 154 s on one H200.", "PBEsol single point of the bicrystal, in our DFT code (294 atoms): 83 s on one H200.", "RPBE single point of the bicrystal, in our DFT code (294 atoms): 97 s on one H100.", "r²SCAN transmission in our DFT code (437 atoms): 21,300 s on 32 vCPUs (AMD EPYC).", "PBEsol transmission in our DFT code (437 atoms): 35,326 s on 32 vCPUs (Intel Xeon).", "LAK transmission in our DFT code (437 atoms): 1,049 s on one H100.", "r²SCAN transmission in our DFT code (436 atoms): 521 s on one H200.", "PBEsol transmission in our DFT code (436 atoms): 451 s on one H200.", "LAK transmission in our DFT code (436 atoms): 591 s on one H200.", "r²SCAN relaxation of the boundary with its guests taken out again, in our DFT code (294 atoms): 297 s on 32 vCPUs (AMD EPYC)."]}